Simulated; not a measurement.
{"property": "formation energy and charge levels of a defect in a 2D semiconductor or insulator", "host": "monolayer MoTe₂ (2H)", "formula": "MoTe2", "defect": "Zr on a site of Mo", "symbol": "Zr_Mo", "series": ["Atoms on a site of Mo, in monolayer MoTe₂, with what is put in changing", "Monolayers with Zr on the site of a cation, with the host changing"], "method": "Plane-wave PAW DFT in our DFT code, on a free-standing monolayer that repeats only in its plane, with no symmetry and no vibrations. r²SCAN+rVV10 made 63 rough relaxations in a cell of 36 sites at one k-point, from different sites, remade bonds, random moves and net spins, and from the lowest neutral shapes among 120 relaxations in the learned potential PET-MAD and in another. r²SCAN+rVV10 relaxed the lowest few at each charge in the main cell of 108 sites at Γ, and HSE06, which has no dispersion here, relaxed the lowest few of those, and each charge's shape at the next. r²SCAN+rVV10 also tried HSE06's lowest. rev-vdW-DF2 relaxed only r²SCAN+rVV10's lowest, or failing that HSE06's. Each of these three functionals has its own lattice, which is held. Forces were brought under 0.025 eV/Å. The charges from −2 to +2 were tried. The screened hybrid is a single point on HSE06's structure. It is r²SCAN with a share of exact exchange that follows the sheet's calculated screening, from 5% at short range to 100% at long range. Spin–orbit coupling is only in the values that name it, which are single points with any moment along the normal. Each listed charge's lowest state in the main cell was tested by our DFT code's search for lower electronic states. A charged cell is corrected to a lone defect by our own form of the dielectric-slab correction (after Komsa and others, Phys. Rev. X 4, 031044), with r²SCAN+rVV10's static polarisabilities and the far atoms' potentials.", "lab_check_and_known_error": "This kind missed its lab check for levels, sites and ionisation energies, and passed it for the type of doping. The levels were measured by tunnelling in Mo and W dichalcogenides on substrates, while these sheets are free, and are themselves uncertain by 0.1 to 0.35 eV. With spin–orbit shifts added, HSE06's one-electron levels missed 21 measured depths by 0.30 eV on average (14% of the gap, against a mark of 10%), mostly by being shallower, and ordered 87% of clearly different pairs rightly. Its charge transition levels missed 12 by 0.29 eV (15%), the screened hybrid's by 0.27 (14%), and both ordered only 55% rightly. HSE06 had the measured type of doping in 24 of 26 cases, and the site, shape or spin in 10 of 14, some of them measured on thicker crystals, and two hosts' ionisation energies missed by 3% on average. Before doubtful measurements were set aside those were 25 of 29, 10 of 15 and, for three hosts, 6%. No formation energy was checked against a measurement. In r²SCAN+rVV10, and mostly in Mo and W dichalcogenides, a cell about twice as large moved formation energies and levels by 0.02 eV on average (under 1% of the mean energy or gap), though a shallow carrier's can move by 0.2. In that functional VASP repeated 49 formation energies to 0.02 eV on average (0.7% of their mean size), and 99 levels to under 0.01 eV (0.3% of the gap). In 59 cases from across this kind, a search with three times the starts found an HSE06 state that was over 0.1 eV lower (4% of a typical gap) at 10 of 195 charges, by up to 0.85 eV, though at none in a Mo or W dichalcogenide.", "definitions": "A defect counts as named while its guests stay near their sites and no other atom leaves its own by most of a bond. Other defects of the same atoms, such as swaps, weren't searched in full. Charge transition levels are thermodynamic, between the lowest shapes and spins found at each charge, and include the weakly screened energy of charging a sheet in vacuum. Of the band gaps, only the screened hybrid's and G₀W₀'s have that energy too, so a level just beyond another method's edge (a negative depth) can be inside a free sheet's gap. The screened hybrid's depths can be a few tenths of an eV too large, as its gap is mostly wider than G₀W₀'s and lacks spin–orbit coupling. A substrate or a dielectric would narrow the gap, and make donors and acceptors shallower. A carrier spreads over the cell if its mean weight on the outer half of the atoms is over 60% of that on all. A charge that is only such a carrier isn't counted, and a method that doesn't hold a charge has no value for its levels. A defect that is positive at mid-gap acts as a donor, and one that is negative as an acceptor, while a neutral one may still be a deep trap. There two charges are given where a level lies within 0.1 eV, and a neutral defect's spread carrier counts as given up. The screening length is 2π times the in-plane polarisability. One-electron levels are Kohn–Sham eigenvalues above that method's valence band, aligned by the far atoms with no charge correction. They're among the ten bands on either side of the last filled one, less those that spread over the cell. Without spin or spin–orbit coupling each holds two electrons. HSE06's solid reservoirs have r²SCAN+rVV10's cells, which are scaled to its own minimum unless they hold layers, chains or molecules. In a limit that is rich in one of the host's elements, the monolayer sets the other's, and no further compound is considered. A method in which the monolayer is unstable against its elements has no such limits. Heights count from the bent sheet, and nearest atoms are in Å from the defect's middle, with z along the normal. Moments are Hirshfeld's. A small v is a vacancy.", "notes": ["Zr_Mo(+1) has another spin within 0.05 eV in HSE06, so its spin is undecided.", "Zr_Mo(+1) ended with other moments in r²SCAN+rVV10 with spin–orbit coupling than it started with.", "Zr_Mo(0) has another spin within 0.05 eV in HSE06, so its spin is undecided.", "Zr_Mo(0) ended with other moments in r²SCAN+rVV10 with spin–orbit coupling than it started with.", "At the charge +2, HSE06 didn't hold a further hole at the defect.", "In HSE06 the charge +1 is stable over less than 0.15 eV, which is within the method's error."], "host_values": {"lattice_constants_Å": {"HSE06": [3.512], "r²SCAN+rVV10": [3.54], "rev-vdW-DF2": [3.538]}, "bonds_in_HSE06_Å": {"Mo–Te": [2.7]}, "band_gap_eV": {"HSE06": 1.57, "screened hybrid": 1.9, "r²SCAN+rVV10": 1.17, "rev-vdW-DF2": 1.11, "r²SCAN+rVV10 with spin–orbit coupling": 1.04, "G₀W₀ from r²SCAN, on HSE06's structure": 1.67}, "valence_band_from_the_vacuum_eV": {"HSE06": -5.22, "screened hybrid": -5.4, "r²SCAN+rVV10": -5.08, "rev-vdW-DF2": -5.08, "r²SCAN+rVV10 with spin–orbit coupling": -4.95}, "static_screening_length_in_r²SCAN+rVV10_Å": 67.6, "carriers_trapped_by_the_perfect_sheet": {"about": "In the same cells and methods, the sheet with no defect was searched for a pair of holes or of electrons that traps itself, from joined atoms and broken bonds, and in HSE06 for a single carrier, from a few distortions. A positive depth means that they are lower trapped than in the band, and a negative one that the state is metastable. No barrier to trapping was calculated, and none of this was checked against a measurement.", "states": [{"carriers": "an electron", "structure_in_HSE06": "No bond is made or broken. The largest moment is 0.78 μB, on Mo.", "transition": "(0/-1)", "below_the_conduction_band_eV": {"HSE06": -0.06, "screened hybrid": 0.02}}, {"carriers": "two electrons", "structure_in_HSE06": "No bond is made or broken. The largest moment is 0.80 μB, on Mo.", "transition": "(0/-2)", "below_the_conduction_band_eV": {"HSE06": -0.33, "screened hybrid": -0.24}}]}, "formation_energy_eV_per_formula_unit": {"HSE06": -1.0, "r²SCAN+rVV10": -0.66, "rev-vdW-DF2": -0.53}}, "formation_energy_when_neutral_eV": {"from hcp Zr and bcc Mo": {"HSE06": -1.03, "r²SCAN+rVV10": -1.09, "rev-vdW-DF2": -0.83}, "on the two limits": "They are lower bounds, since a guest's own compounds with the host's elements may form first, which can raise them by several eV.", "Mo-rich, with Zr from hcp Zr": {"HSE06": -1.03, "r²SCAN+rVV10": -1.09, "rev-vdW-DF2": -0.83}, "Te-rich, with Zr from hcp Zr": {"HSE06": -2.03, "r²SCAN+rVV10": -1.75, "rev-vdW-DF2": -1.36}}, "charge_with_the_Fermi_level_at_mid_gap": {"HSE06": "-1", "screened hybrid": "-1", "r²SCAN+rVV10": "-1", "rev-vdW-DF2": "-1"}, "charges_stable_within_the_gap": {"HSE06": [1, 0, -1, -2], "screened hybrid": [1, 0, -1, -2]}, "charge_transition_levels": [{"transition": "(+1/0)", "from_the_vacuum_eV": {"HSE06": -5.21, "screened hybrid": -5.19, "r²SCAN+rVV10": -5.22, "rev-vdW-DF2": -5.31, "r²SCAN+rVV10 with spin–orbit coupling": -5.18}, "above_the_valence_band_eV": {"HSE06": 0.0, "screened hybrid": 0.21, "r²SCAN+rVV10": -0.14, "rev-vdW-DF2": -0.23, "r²SCAN+rVV10 with spin–orbit coupling": -0.24}, "below_the_conduction_band_eV": {"HSE06": 1.56, "screened hybrid": 1.7, "r²SCAN+rVV10": 1.32, "rev-vdW-DF2": 1.33, "r²SCAN+rVV10 with spin–orbit coupling": 1.27}}, {"transition": "(0/-1)", "from_the_vacuum_eV": {"HSE06": -4.61, "screened hybrid": -4.6, "r²SCAN+rVV10": -4.63, "rev-vdW-DF2": -4.69, "r²SCAN+rVV10 with spin–orbit coupling": -4.6}, "above_the_valence_band_eV": {"HSE06": 0.6, "screened hybrid": 0.79, "r²SCAN+rVV10": 0.44, "rev-vdW-DF2": 0.39, "r²SCAN+rVV10 with spin–orbit coupling": 0.35}, "below_the_conduction_band_eV": {"HSE06": 0.97, "screened hybrid": 1.11, "r²SCAN+rVV10": 0.73, "rev-vdW-DF2": 0.72, "r²SCAN+rVV10 with spin–orbit coupling": 0.69}}, {"transition": "(-1/-2)", "from_the_vacuum_eV": {"HSE06": -3.95, "screened hybrid": -3.94, "r²SCAN+rVV10": -3.98, "rev-vdW-DF2": -4.04, "r²SCAN+rVV10 with spin–orbit coupling": -3.95}, "above_the_valence_band_eV": {"HSE06": 1.26, "screened hybrid": 1.45, "r²SCAN+rVV10": 1.09, "rev-vdW-DF2": 1.04, "r²SCAN+rVV10 with spin–orbit coupling": 0.99}, "below_the_conduction_band_eV": {"HSE06": 0.31, "screened hybrid": 0.45, "r²SCAN+rVV10": 0.08, "rev-vdW-DF2": 0.07, "r²SCAN+rVV10 with spin–orbit coupling": 0.04}}], "agreement_of_the_methods": "HSE06, r²SCAN+rVV10 and rev-vdW-DF2 agree on the sign of the formation energy from the elements, and span 0.26 eV, or 24% of the largest. HSE06, screened hybrid, r²SCAN+rVV10 and rev-vdW-DF2 agree on its charge at mid-gap. From the vacuum, the 4 functionals' (+1/0) levels span 0.12 eV, or 8% of HSE06's gap. From the vacuum, the 4 functionals' (0/-1) levels span 0.09 eV, or 6% of HSE06's gap. From the vacuum, the 4 functionals' (-1/-2) levels span 0.10 eV, or 6% of HSE06's gap.", "states": [{"charge": 1, "method": "HSE06", "net_spin_μB": 3, "structure": "One Zr lies on a site of Mo, with 6 Te at 2.84 Å and 6 Mo at 3.64 Å.", "largest_moments_μB": ["Mo 0.45", "Mo 0.45", "Mo 0.45", "Mo 0.45", "Mo 0.45", "Mo 0.45", "Zr 0.24"], "Bader_charges_e": ["Zr +1.63"], "one_electron_levels_in_the_gap_eV": {"HSE06": ["1.04: up, empty, 74% on Mo, 25% on Te", "1.54 (×2): up, empty, 57% on Mo, 43% on Te", "0.58: down, empty, 58% on Mo, 29% on Te, 13% on Zr", "0.63 (×2): down, empty, 64% on Mo, 28% on Te, 8% on Zr"], "r²SCAN+rVV10 with spin–orbit coupling": ["0.12 (×2): empty", "0.19: empty", "0.84: empty", "1.00: empty"]}, "charge_correction_eV": 0.63, "nearest_atoms": ["Zr 0.00 0.00 0.00", "Te 0.00 2.18 -1.82", "Te 1.88 -1.09 -1.82", "Te -1.88 -1.09 -1.82", "Te 0.00 2.18 1.83", "Te 1.88 -1.09 1.83", "Te -1.88 -1.09 1.83", "Mo 3.64 -0.05 0.00", "Mo 1.87 -3.13 0.00", "Mo -3.64 -0.05 0.00", "Mo -1.78 3.18 0.00", "Mo 1.78 3.18 0.00", "Mo -1.87 -3.13 0.00"], "next_states_found": [{"higher_by_eV": {"HSE06": 0.01}, "net_spin_μB": 1, "structure": "One Zr lies on a site of Mo, with 6 Te at 2.84 Å and 6 Mo at 3.65 Å. Its moments are opposed (a broken-symmetry state), so this isn't a true gap between multiplets."}]}, {"charge": 0, "method": "HSE06", "net_spin_μB": 2, "structure": "One Zr lies on a site of Mo, with 6 Te at 2.83 (×4) and 2.86 (×2) Å and 6 Mo at 3.53 (×2), 3.63 (×2) and 3.69 (×2) Å.", "largest_moments_μB": ["Mo 0.51", "Mo 0.51", "Mo 0.48", "Mo 0.48", "Zr 0.15", "Mo 0.09", "Mo 0.09"], "Bader_charges_e": ["Zr +1.62"], "one_electron_levels_in_the_gap_eV": {"HSE06": ["1.18: up, empty, 71% on Mo, 28% on Te", "1.56: up, empty, 58% on Mo, 40% on Te", "0.67: down, empty, 60% on Mo, 29% on Te, 12% on Zr", "0.74: down, empty, 64% on Mo, 28% on Te, 8% on Zr"], "r²SCAN+rVV10 with spin–orbit coupling": ["0.20 (×2): empty", "1.00 (×2): empty"]}, "nearest_atoms": ["Zr 0.00 0.00 0.00", "Te -1.91 -1.10 -1.81", "Te -0.04 2.14 1.85", "Te -0.04 2.14 -1.84", "Te 1.83 -1.10 1.85", "Te -1.91 -1.11 1.82", "Te 1.83 -1.10 -1.85", "Mo 3.53 -0.01 0.00", "Mo 1.76 3.06 0.00", "Mo -1.79 3.16 0.00", "Mo 1.84 -3.13 0.00", "Mo -3.68 -0.09 0.00", "Mo -1.92 -3.15 0.00"], "next_states_found": [{"higher_by_eV": {"HSE06": 0.01}, "net_spin_μB": 0, "structure": "One Zr lies on a site of Mo, with 6 Te at 2.83 (×4) and 2.85 (×2) Å and 6 Mo at 3.54 (×2), 3.62 (×2) and 3.68 (×2) Å. Its moments are opposed (a broken-symmetry state), so this isn't a true gap between multiplets."}, {"higher_by_eV": {"HSE06": 0.17}, "net_spin_μB": 0, "structure": "One Zr lies 0.11 Å sideways from a site of Mo, with 6 Te at 2.78 (×2) and 2.86 (×4) Å and 6 Mo at 3.41 (×2), 3.57 (×2) and 3.72 (×2) Å."}]}, {"charge": -1, "method": "HSE06", "net_spin_μB": 1, "structure": "One Zr lies 0.05 Å sideways from a site of Mo, with 6 Te at 2.81 (×2) and 2.84 (×4) Å and 6 Mo at 3.52 (×2), 3.58 (×2) and 3.67 (×2) Å.", "largest_moments_μB": ["Mo 0.52", "Mo 0.51", "Mo -0.11", "Mo -0.11", "Mo 0.10", "Mo 0.10", "Mo -0.08"], "Bader_charges_e": ["Zr +1.60"], "one_electron_levels_in_the_gap_eV": {"HSE06": ["0.09 (×2): up, filled, 71% on Mo, 26% on Te", "1.37: up, empty, 68% on Mo, 30% on Te", "0.05: down, filled, 63% on Mo, 29% on Te, 9% on Zr", "0.09: down, filled, 73% on Mo, 24% on Te", "0.81: down, empty, 62% on Mo, 29% on Te, 9% on Zr"], "r²SCAN+rVV10 with spin–orbit coupling": ["0.04: filled", "0.09: filled", "0.32: empty", "1.01: empty"]}, "charge_correction_eV": 0.66, "nearest_atoms": ["Zr 0.00 0.00 0.01", "Te 0.00 2.10 1.88", "Te 0.00 2.09 -1.87", "Te 1.86 -1.12 -1.83", "Te -1.86 -1.12 -1.83", "Te 1.86 -1.12 1.84", "Te -1.86 -1.12 1.84", "Mo -1.77 3.04 0.00", "Mo 1.77 3.04 0.00", "Mo 3.58 -0.05 0.00", "Mo -3.58 -0.05 0.01", "Mo 1.90 -3.15 0.00", "Mo -1.90 -3.15 0.01"]}, {"charge": -2, "method": "HSE06", "net_spin_μB": 0, "structure": "One Zr lies on a site of Mo, with 6 Te at 2.83 Å and 6 Mo at 3.58 Å.", "Bader_charges_e": ["Zr +1.58"], "one_electron_levels_in_the_gap_eV": {"HSE06": ["0.08: filled, 58% on Mo, 30% on Te, 11% on Zr", "0.23 (×2): filled, 65% on Mo, 28% on Te, 6% on Zr"], "r²SCAN+rVV10 with spin–orbit coupling": ["0.05 (×4): filled", "0.20 (×2): filled"]}, "charge_correction_eV": 2.63, "nearest_atoms": ["Zr 0.00 0.00 0.00", "Te 0.00 2.14 1.85", "Te 0.00 2.14 -1.85", "Te 1.85 -1.07 -1.85", "Te -1.85 -1.07 1.85", "Te -1.85 -1.07 -1.85", "Te 1.85 -1.07 1.85", "Mo 1.76 3.11 0.00", "Mo -1.81 -3.08 0.00", "Mo -3.58 -0.03 0.00", "Mo -1.76 3.11 0.00", "Mo 1.81 -3.08 0.00", "Mo 3.58 -0.03 0.00"]}], "run_times": ["r²SCAN+rVV10 single point in our DFT code (36 atoms): 14 s on 4 vCPUs (AMD EPYC).", "r²SCAN+rVV10 rough relaxations of the search, up to eight in turn, in our DFT code, 15 runs (36 atoms): 40 to 1,245 s each on 4 vCPUs (AMD EPYC, Intel Xeon).", "relaxations with a learned potential, and not DFT (36 atoms): 4 s on one shared H100.", "relaxations with the learned potential PET-MAD, and not DFT (36 atoms): 43 s on 16 vCPUs (AMD EPYC).", "r²SCAN+rVV10 single point in our DFT code, 6 runs (108 atoms): 43 to 138 s each on 16 vCPUs (AMD EPYC).", "r²SCAN+rVV10 relaxation in our DFT code, 8 runs (108 atoms): 77 to 408 s each on 16 vCPUs (AMD EPYC, Intel Xeon).", "HSE06 single point in our DFT code (108 atoms): 14 s on one H100.", "HSE06 relaxation in our DFT code, 9 runs (108 atoms): 14 to 38 s each on one H200.", "HSE06 relaxation in our DFT code, 3 runs (108 atoms): 20 to 32 s each on one H100.", "HSE06 relaxation in our DFT code (108 atoms): 419 s on 16 vCPUs (AMD EPYC).", "HSE06 search for a lower electronic state in our DFT code, 2 runs (108 atoms): 49 to 57 s each on one H200.", "r²SCAN+rVV10 search for a lower electronic state in our DFT code, 5 runs (108 atoms): 398 to 1,408 s each on 16 vCPUs (AMD EPYC, Intel Xeon).", "screened hybrid single point in our DFT code (108 atoms): 31 s on one H200.", "screened hybrid single point with a search for a lower electronic state in our DFT code, 4 runs (108 atoms): 54 to 148 s each on one H200.", "rev-vdW-DF2 single point in our DFT code (108 atoms): 26 s on 16 vCPUs (AMD EPYC).", "rev-vdW-DF2 relaxation with a search for a lower electronic state in our DFT code, 4 runs (108 atoms): 73 to 371 s each on 16 vCPUs (AMD EPYC).", "r²SCAN+rVV10 spin–orbit single point in our DFT code (108 atoms): 15 s on one H200.", "r²SCAN+rVV10 spin–orbit single point with a search for a lower electronic state in our DFT code, 3 runs (108 atoms): 56 to 150 s each on one H100.", "HSE06 search for a lower electronic state in our DFT code, 2 runs (108 atoms): 59 to 77 s each on one H100.", "r²SCAN+rVV10 spin–orbit single point with a search for a lower electronic state in our DFT code (108 atoms): 19 s on one H200."]}